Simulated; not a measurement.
{"formula": "Li4AlCr3O8", "space_group": "P-1", "property": "magnetic ground state among collinear orders", "method": {"name": "r²SCAN+U (U = 1 eV on Cr)", "program": "dft", "known_error": "On oxides and halides with a U in our tests, it told rightly whether a magnet has a net moment or is an antiferromagnet in 158 of 184, missed measured ordered moments by 0.3 μB on average, and gave an order to 10 of 11 that really have none. Its competing phases and elements may have used any of our builds. Put on one zero, their energies agreed within 0.13 meV per atom in nine of ten, but about one magnetic run in fifty ended in another state."}, "notes": ["The moments are spins alone, and a site's is that within a sphere whose radius is about 0.4 of its atom's shortest bond.", "A label such as Cr1 counts that element's sites, in the structure's order.", "In our tests on oxides, the gap in r²SCAN with a U missed measured ones by 0.5 eV on average, and was about as often too wide as too narrow."], "caution": "Some of these results are doubtful; see the notes after them.", "structure": {"cell": {"a": 4.976, "b": 5.054, "c": 5.762, "alpha": 106.55, "beta": 90.02, "gamma": 99.44}, "sites": [["Li", "2i", 0.248, 0.4994, 0.8765], ["Li", "2i", 0.2489, 0.4997, 0.373], ["Al", "1a", 0, 0, 0], ["Cr", "1b", 0, 0, 0.5], ["Cr", "2i", 0.4997, 0.9992, 0.7524], ["O", "2i", 0.1233, 0.7773, 0.7033], ["O", "2i", 0.1243, 0.7794, 0.1857], ["O", "2i", 0.3573, 0.2228, 0.0552], ["O", "2i", 0.3744, 0.2285, 0.5575]], "relaxed_in": "r²SCAN+U (U = 1 eV on Cr)", "starting_structure": "a calculated one from the Materials Project"}, "values": {"magnetic_order": "antiferromagnetic", "kind_of_order_is_decided_in_this_method": true, "net_moment_μB_per_formula_unit": 0.0, "site_moments_μB": {"Cr1": [2.41, -2.41], "Cr2": [2.41, -2.41]}, "list_of_orders": [{"order": "the ground state's order (spins opposed in all of the Cr2–Cr2 pairs at 2.87 Å, all of the Cr1–Cr2 pairs at 2.90 Å, none of the Cr2–Cr2 pairs at 2.92 Å, none of the Cr1–Cr2 pairs at 5.00 Å and all at 5.04 Å)", "energy_meV_per_magnetic_atom": -44}, {"order": "spins opposed in all of the Cr2–Cr2 pairs at 2.87 Å, all of the Cr1–Cr2 pairs at 2.90 Å, none of the Cr2–Cr2 pairs at 2.92 Å, none of the Cr1–Cr2 pairs at 5.00 Å and none at 5.04 Å", "energy_meV_per_magnetic_atom": -44}, {"order": "spins opposed in all of the Cr2–Cr2 pairs at 2.87 Å, half of the Cr1–Cr2 pairs at 2.90 Å, all of the Cr2–Cr2 pairs at 2.92 Å, half of the Cr1–Cr2 pairs at 5.00 Å and half at 5.04 Å", "energy_meV_per_magnetic_atom": -33}, {"order": "parallel spins", "energy_meV_per_magnetic_atom": 0}]}, "ground_state": {"method": "r²SCAN+U", "program": "dft", "energy_above_hull_meV_per_atom": 2}, "notes_on_the_results": {"notes": ["By their coarse meshes of k-points, the list's energies can be several meV off.", "Spins are opposed in all of the Cr2–Cr2 pairs at 2.85 Å and in all of the Cr1–Cr2 pairs at 2.88 Å. The spins form alternating (001) layers, 1.4 to 2.7 Å apart.", "This is the lowest state found from 18 collinear starts. The list's distances and energies, per Cr, are from rougher runs with fewer k-points, on the structure relaxed from parallel spins. With the two compared states relaxed and with the full k-points, this state lies 50 meV per Cr below parallel spins. The list leaves out further states, from −33 up."]}}